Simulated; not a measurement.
{"formula": "MnNi2Ir6", "space_group": "P-1", "property": "altermagnetism and spin splitting", "method": {"name": "r²SCAN", "program": "dft", "known_error": "Its classing of a given order agreed with a second analysis for all 137 antiferromagnets in our tests, so it is as sure as the calculated order and structure."}, "notes": ["The values leave out spin–orbit coupling.", "The remaining notes are on the crystal's structure and ground state.", "r²SCAN can give a metal moments that are too large, or that the real one lacks, and can choose the wrong order."], "values": {"is_altermagnet": false, "largest_spin_moment_within_a_sphere_μB": 3.42}, "structure": {"cell": {"a": 5.383, "b": 7.02, "c": 7.033, "alpha": 68.62, "beta": 78.87, "gamma": 78.7}, "sites": [["Mn", "2i", 0.0811, 0.1656, 0.0103], ["Ni", "2i", 0.0262, 0.719, 0.6705], ["Ni", "2i", 0.4745, 0.2785, 0.3274], ["Ir", "2i", 0.1382, 0.612, 0.3331], ["Ir", "2i", 0.1948, 0.0598, 0.6588], ["Ir", "2i", 0.2469, 0.5008, 0.0007], ["Ir", "2i", 0.3034, 0.94, 0.3404], ["Ir", "2i", 0.3604, 0.3894, 0.6669], ["Ir", "2i", 0.4154, 0.8374, 0.996]], "relaxed_in": "r²SCAN", "starting_structure": "a calculated one from the Alexandria database"}, "ground_state": {"method": "r²SCAN", "program": "dft", "energy_above_hull_meV_per_atom": 43, "magnetic_order": "antiferromagnetic"}, "notes_on_the_results": {"notes": ["In the calculated order, spins are opposed in all of the Mn–Mn pairs at 2.70 Å. The real crystal's pattern can be another.", "It isn't an altermagnet, since an inversion takes one spin's atoms to the other's, which makes the two spins' bands the same at every k-point. None of the orders that were searched is one."]}}